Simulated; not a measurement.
{"material": "amorphous Fe₈₀B₁₅Cr₅", "nominal_atomic_percent": {"B": 15.0, "Cr": 5.0, "Fe": 80.0}, "how_its_cells_were_made": "The learned potential PET-OMat-S 1.0 cooled 4 melts of about 100 atoms (starting temperature 2500 to 2700 K) at 69 to 74 K/ps, with its pressure corrected to DFT's, to 45% of their starting temperature, and then to 300 K in a few ps. VASP, in r²SCAN at one k-point, with collinear spin from a ferromagnetic start, then relaxed each glass's atoms and volume at 0 K. So fast a quench leaves more disorder than a real glass has, and the composition may really crystallise or unmix.", "cell": "Number 4 of 4. One cell's values scatter about the glass's.", "atoms_in_the_cell": {"B": 14, "Cr": 5, "Fe": 78}, "structure": {"method": "A learned potential's quench, relaxed in r²SCAN by VASP.", "cubic_cell_side_angstrom": 10.228, "positions_angstrom": {"B": [[5.15, 3.56, 1.36], [5.19, 5.41, 8.71], [8.09, 9.33, 3.16], [2.0, 8.0, 7.29], [0.9, 4.81, 5.44], [7.09, 2.69, 7.87], [2.9, 7.94, 4.07], [3.59, 2.06, 6.7], [6.44, 9.61, 8.15], [9.97, 4.76, 9.93], [7.5, 4.44, 3.38], [9.35, 7.81, 0.17], [4.15, 2.17, 9.55], [8.97, 0.37, 7.43]], "Cr": [[2.16, 5.43, 1.94], [8.42, 3.47, 9.51], [6.21, 8.18, 2.43], [9.23, 1.7, 1.08], [1.88, 5.02, 9.47]], "Fe": [[3.46, 0.34, 0.05], [3.11, 10.12, 6.73], [1.81, 9.49, 8.84], [6.14, 9.51, 10.17], [6.8, 9.25, 4.66], [0.65, 7.23, 8.75], [0.01, 5.57, 3.5], [2.28, 9.74, 2.59], [1.45, 9.3, 4.98], [1.73, 3.26, 6.77], [5.91, 2.86, 3.38], [3.68, 1.69, 2.76], [5.81, 3.33, 9.36], [4.12, 5.19, 0.39], [8.17, 1.25, 3.41], [9.16, 3.38, 3.18], [5.07, 7.11, 4.39], [0.64, 2.89, 9.19], [4.39, 9.4, 1.68], [2.98, 3.08, 0.75], [2.25, 5.55, 6.97], [6.05, 4.9, 4.82], [10.22, 2.94, 5.19], [0.79, 6.89, 5.74], [5.0, 1.27, 5.21], [10.08, 9.78, 2.97], [4.28, 8.98, 8.62], [5.05, 7.29, 0.21], [0.57, 9.11, 0.69], [4.75, 5.77, 6.68], [0.87, 1.05, 6.92], [7.05, 0.93, 6.54], [0.74, 1.67, 3.12], [5.47, 1.54, 0.8], [10.09, 4.78, 7.6], [0.11, 8.99, 7.06], [5.12, 1.16, 8.06], [7.86, 9.0, 6.72], [7.6, 2.94, 5.28], [6.87, 6.95, 5.92], [7.4, 7.37, 0.66], [7.63, 6.56, 3.65], [1.21, 7.59, 2.97], [2.51, 1.62, 8.54], [3.45, 7.7, 6.03], [9.17, 8.07, 4.78], [4.18, 9.52, 4.2], [3.5, 6.74, 8.58], [7.23, 3.15, 1.42], [8.92, 6.93, 7.1], [5.57, 3.19, 6.61], [6.63, 5.29, 10.13], [9.35, 0.44, 5.3], [7.2, 4.89, 7.5], [7.56, 1.03, 9.11], [5.36, 9.07, 6.46], [0.54, 3.75, 1.37], [3.83, 7.15, 2.38], [3.71, 3.65, 5.23], [10.02, 0.65, 9.16], [8.77, 5.14, 5.4], [6.13, 0.39, 2.74], [4.05, 4.44, 2.91], [9.15, 7.68, 2.25], [2.53, 7.68, 0.46], [3.74, 3.79, 8.15], [8.55, 5.16, 1.51], [8.52, 8.87, 8.94], [0.36, 6.36, 0.88], [2.65, 5.85, 4.46], [2.4, 1.42, 4.9], [8.22, 9.76, 1.08], [8.68, 6.15, 9.28], [1.44, 1.25, 0.8], [1.78, 3.68, 3.69], [6.45, 7.35, 8.34], [9.08, 2.47, 7.27], [6.03, 5.48, 2.22]]}}, "density": {"method": "The volume that VASP's r²SCAN gave after the learned potential's quench.", "known_error": "Against 31 measured amorphous metals it was 3% high on average, and its root-mean-square error in a change was 9%.", "g_per_cm3": 7.4}}